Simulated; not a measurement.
{"formula": "SrFe2As2", "space_group": "I4/mmm", "property": "the optical frequencies, with the atoms that move in each", "method": {"name": "lattice dynamics at Γ, starting from the crystal as relaxed in rVV10", "program": "VASP 6.6.1", "run_in": "rVV10", "as_run": ["VASP calculated the vibrations at Γ from displacements in rVV10, for the relaxed crystal, in its magnetic order and averaged over that order's domains."], "in_general": "The harmonic frequencies at the zone centre of the primitive cell are calculated in the ground state's own method and magnetic order, for a metal or an insulator. They leave out the longitudinal shift, anharmonicity and the rest of the zone, so they can't show that a crystal is stable. Against 15 or more crystals' measurements, r²SCAN's and HSE06's highest frequency was typically 2 or 3% off, more if soft. Our DFT code gives the force constants, or VASP the forces on displaced atoms, from which our own scripts take them. The scripts impose the crystal's symmetry and the acoustic sum rule, and find the modes."}, "notes": ["VASP calculated the vibrations at Γ from displacements in rVV10, for the relaxed crystal, in its magnetic order and averaged over that order's domains."], "values": {"lowest_optical_vibration_at_Γ_in_cm⁻¹": 105, "highest_vibration_at_Γ_without_the_longitudinal_shift_in_cm⁻¹": 273}, "structure": {"cell": {"a": 3.952, "c": 12.324}, "sites": [["Sr", "2a", 0, 0, 0], ["Fe", "4d", 0, 0.5, 0.25], ["As", "4e", 0, 0, 0.359]], "relaxed_in": "rVV10", "starting_structure": "a measured one from the Crystallography Open Database"}, "notes_on_the_results": {"notes": ["Optical vibrations at Γ in cm⁻¹, each with the element that has the largest share of its kinetic energy: 105 (×2, 75% Sr), 105 (75% Sr), 112 (×2, 72% As), 180 (100% As), 215 (100% Fe), 256 (×2, 54% Fe), 260 (58% Fe), 273 (×2, 72% Fe).", "Each element's frequency in cm⁻¹, if one of its atoms moved in every primitive cell, all in step, with the other atoms held, as a root mean square over sites and directions: Sr 92, Fe 214 and As 176. That leaves out the forces between an atom and its own copies, the nearest 4.0 Å away, so an atom that moved alone could be far faster. The root mean square of all the frequencies at Γ, with the three acoustic ones as zero, is 180 cm⁻¹."]}, "run_times": {"this_calculation": ["VASP, rVV10 forces in one displaced cell for Γ phonons, 12 runs (10 atoms, 504 k-points, spin-polarised): 9.7 to 51 min each on 16 vCPUs (AMD EPYC), summing to 5.1 h."]}}